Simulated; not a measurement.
{"formula": "K2Co3Se4", "space_group": "Fmmm", "property": "altermagnetism and spin splitting", "method": {"name": "r²SCAN", "program": "dft", "known_error": "Its classing of a given order agreed with a second analysis for all 137 antiferromagnets in our tests, so it is as sure as the calculated order and structure."}, "notes": ["These values belong to the calculated collinear order, which may well not be the real one, and another order would have others.", "The remaining notes are on the crystal's structure and ground state.", "r²SCAN can choose the wrong magnetic order, or give one to a crystal that really has none."], "caution": "The crystal's structure or ground state is in some doubt; see the notes after the results.", "values": {"is_altermagnet": false, "largest_spin_moment_within_a_sphere_μB": 1.03}, "structure": {"cell": {"a": 5.926, "b": 10.195, "c": 13.732}, "sites": [["K", "8i", 0, 0, 0.3495], ["Co", "4a", 0, 0, 0], ["Co", "8e", 0.25, 0.25, 0], ["Se", "16m", 0, 0.1663, 0.1149]], "relaxed_in": "r²SCAN", "starting_structure": "a calculated one from the Alexandria database"}, "ground_state": {"method": "r²SCAN", "program": "dft", "energy_above_hull_meV_per_atom": 72, "magnetic_order": "antiferromagnetic", "kind_of_order_is_decided_in_this_method": false}, "notes_on_the_results": {"notes": ["In the calculated order, spins are parallel out to 5.93 Å, and opposed in all of the Co2–Co2 pairs at 6.87 Å and in all of the Co1–Co2 pairs at 7.47 Å. An element's sites are numbered as they come in the structure. The real crystal's pattern can be another.", "It isn't an altermagnet, since a translation takes one spin's atoms to the other's, which makes the two spins' bands the same at every k-point. None of the orders that were searched is one.", "The remaining notes are on the crystal's structure and ground state.", "The crystal lies 72 meV per atom above another structure of this formula, one from our own calculations in space group Ibam.", "The magnetic order is undecided, since the lowest states are too close to rank with confidence.", "The gap depends on the order: in r²SCAN and on the same k-points, another state, with a net moment of 3.0 μB per formula unit, has a gap that is 0.19 eV narrower.", "Without a U, the gap in r²SCAN of a compound with moments on an open d shell can be several times too narrow."]}}